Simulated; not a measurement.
{"formula": "SrCa2AlO", "space_group": "P4/mmm", "property": "magnetic ground state among collinear orders", "method": {"name": "r²SCAN", "program": "dft", "known_error": "On metals with no moment on V to Ni or in an f shell in our tests, it told rightly whether a magnet has a net moment or is an antiferromagnet in 4 of 7, gave moments to 7 of 18 that have no magnetic order, and made weak magnets' moments several times too large. Its competing phases and elements may have used any of our builds. Put on one zero, their energies agreed within 0.13 meV per atom in nine of ten, but about one magnetic run in fifty ended in another state."}, "notes": ["The moments are spins alone, and a site's is that within a sphere whose radius is about 0.4 of its atom's shortest bond."], "caution": "Some of these results are doubtful; see the notes after them.", "structure": {"cell": {"a": 4.812, "c": 5.224}, "sites": [["Sr", "1a", 0, 0, 0], ["Ca", "2e", 0, 0.5, 0.5], ["Al", "1c", 0.5, 0.5, 0], ["O", "1b", 0, 0, 0.5]], "relaxed_in": "r²SCAN", "starting_structure": "a calculated one from the Alexandria database"}, "values": {"magnetic_order": "antiferromagnetic", "kind_of_order_is_decided_in_this_method": false, "net_moment_μB_per_formula_unit": 0.0, "site_moments_μB": {"Al": [0.09, -0.09]}, "list_of_orders": [{"order": "the ground state's order (spins opposed in all of the Al–Al pairs at 5.21 Å)", "energy_meV_per_magnetic_atom": -22}, {"order": "no moments", "energy_meV_per_magnetic_atom": 0}]}, "ground_state": {"method": "r²SCAN", "program": "dft", "energy_above_hull_meV_per_atom": 59}, "notes_on_the_results": {"notes": ["By their coarse meshes of k-points, the list's energies can be several meV off.", "The magnetic order is undecided, since the lowest states are too close to rank with confidence. The values are for one of them. Spins are parallel out to 4.81 Å, and opposed in all of the Al–Al pairs at 5.22 Å and in none at 6.81 Å. The spins form alternating (001) layers, 5.2 Å apart. Only some starts reach its moments, and DFT often gives such a metal moments that the real one lacks, so this one's may not be real.", "This is the lowest state found from seven collinear starts. The list's distances and energies, per Al, are from rougher runs with fewer k-points, on the structure relaxed from parallel spins. With the two compared states relaxed and with the full k-points, this state lies 2.1 meV per Al below the state without moments."]}}